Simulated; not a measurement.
{"formula": "Ba3AsN", "space_group": "C2/m", "property": "spin–orbit splittings at the band edges", "method": {"name": "r²SCAN with spin–orbit coupling", "program": "dft", "known_error": "In our tests on 11 semiconductors with no atom heavier than tellurium, r²SCAN's split-off energies were typically 5% under the measured ones (in Carrier and Wei, arXiv:cond-mat/0403409), while its gaps are usually too narrow, and its spin splittings have had only one test against measurement (Sakano et al., arXiv:1205.3005)."}, "notes": ["The bands, and so the gap, were made self-consistent with spin–orbit coupling, with no atom moved.", "The crystal has an inversion, which with time reversal keeps every level twofold, so no band's spins are split.", "The remaining notes are on the crystal's structure and ground state.", "The gap in r²SCAN+rVV10 is typically 20 to 30% too narrow, by our tests."], "values": {"r²SCAN_gap_without_the_coupling_eV": 1.22, "r²SCAN_gap_with_the_coupling_eV": 1.19, "valence_top_at": "Γ", "conduction_bottom_at": "Γ", "valence_split_off_energy_eV": 0.23, "valence_spin_splitting_meV": 0, "valence_spin_splitting_coefficient_α_eV_Å": 0, "conduction_spin_splitting_meV": 0, "conduction_spin_splitting_coefficient_α_eV_Å": 0}, "structure": {"cell": {"a": 12.582, "b": 7.268, "c": 6.623, "beta": 95.31}, "sites": [["Ba", "4i", 0.165, 0, 0.302], ["Ba", "8j", 0.0825, 0.2468, 0.7767], ["As", "4i", 0.335, 0, 0.7542], ["N", "2a", 0, 0, 0], ["N", "2c", 0, 0, 0.5]], "relaxed_in": "r²SCAN+rVV10", "starting_structure": "a calculated one from the Alexandria database"}, "ground_state": {"method": "r²SCAN+rVV10", "program": "dft", "energy_above_hull_meV_per_atom": 0, "magnetic_order": "none"}, "notes_on_the_results": {"notes": ["Without the coupling, the valence edge at Γ has three levels within 299 meV. With it, the second pair of levels there lies 248 meV lower than the first, and the third 430 meV lower. That fits one threefold level which the crystal field has split, with a split-off energy of 230 meV, though the levels' orbitals weren't examined.", "Without the coupling, the conduction edge isn't a threefold level that lies clear of the other bands, so it gets no split-off energy."]}, "run_times": {"this_property": ["r²SCAN single point, 2 runs (10 atoms): 8 s (36 k-points) and 16 s (135 k-points) on 4 vCPUs (AMD EPYC).", "r²SCAN single point with band energies (10 atoms, 36 k-points, bands at 77 k-points): 10 s on 16 vCPUs (AMD EPYC).", "r²SCAN single point with band energies (10 atoms, 36 k-points, bands at 5 k-points): 8 s on 4 vCPUs (AMD EPYC).", "r²SCAN+SOC single point with band energies (10 atoms, 36 k-points, with a search for the band edges over many further k-points): 20 s on 16 vCPUs (AMD EPYC).", "Together these used 10 vCPU-minutes."]}}